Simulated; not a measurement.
{"formula": "Co2PtSi2", "space_group": "P4/mbm", "property": "relaxed structure and formation energy", "method": {"name": "r²SCAN", "program": "our DFT code", "known_error": "On magnetic metals in our tests, it missed measured formation enthalpies by 0.08 eV per atom and volumes by 2% on average. Its competing phases and elements may have used any of our builds. Put on one zero, their energies agreed within 0.13 meV per atom in nine of ten, but about one magnetic run in fifty ended in another state."}, "notes": ["A learned potential took the relaxation's first steps, and DFT finished it. No distortion of lower symmetry was looked for, except any that an order of spins or orbitals brings, so the crystal may be unstable against one.", "The values with spin–orbit coupling rest on a further run, with no atom moved and the spins started along c. All the others leave it out. In our tests on six compounds, our DFT code and VASP differed by 0.01 eV per atom on average in the coupling's effect on the formation energy.", "The hull is built from a list of measured and predicted phases of these elements, in the same method. Most of those were relaxed by a learned potential and then loosely by DFT, which in a few left the potential's cell as it was.", "In our tests the cohesive energies of 22 transition metals missed by 0.4 eV per atom on average, and a compound carries its elements' errors in proportion.", "The states at the Fermi level are averaged over about 0.1 eV.", "The formation energy is relative to ferromagnetic fcc Co (lower in r²SCAN than its usual form), fcc Pt and diamond Si.", "Our list of phases has no other structure of this formula, so none was compared.", "r²SCAN puts the magnetic metals Cr, Fe and Co too low in energy beside many of their compounds, so one that has been made can seem unstable, most of all where that element is among its competing phases. In our tests, the formation energies of CoSb, Co₂P, Zr₂Co, HfCo₂, FeGe, FeSi and Cr₃Si lay about 0.1 to 0.2 eV per atom above measured ones, but those of Pt's alloys with Cr or Fe (CrPt₃, FePt, FePt₃ and Fe₃Pt) lay about as far below.", "r²SCAN can give a metal moments that are too large, or that the real one lacks, and can choose the wrong order."], "structure": {"cell": {"a": 6.594, "c": 2.682}, "sites": [["Co", "4g", 0.1425, 0.6425, 0], ["Pt", "2b", 0, 0, 0.5], ["Si", "4h", 0.3518, 0.8518, 0.5]], "relaxed_in": "r²SCAN", "before_relaxation": {"source": "a calculated one from the Alexandria database", "space_group": "P4/mbm", "cell": {"a": 6.674, "c": 2.689}, "sites": [["Co", "4g", 0.1414, 0.6414, 0], ["Pt", "2b", 0, 0, 0.5], ["Si", "4h", 0.3498, 0.8498, 0.5]]}}, "values": {"formation_energy_eV_per_atom": -0.394, "energy_above_hull_meV_per_atom": 124, "cohesive_energy_eV_per_atom": 5.29, "band_gap_eV": 0.0, "states_at_fermi_level_per_eV_per_atom": 0.43, "unenhanced_sommerfeld_coefficient_mJ_per_K2_per_mol_of_atoms": 1.01, "density_g_per_cm3": 10.51, "volume_Å3_per_atom": 11.66, "magnetic_order": "antiferromagnetic", "kind_of_order_is_decided_in_this_method": true, "net_moment_μB_per_formula_unit": 0.0, "formation_energy_with_spin_orbit_eV_per_atom": -0.383, "band_gap_with_spin_orbit_eV": 0.0, "states_at_fermi_level_with_spin_orbit_per_eV_per_atom": 0.43, "dimensions_of_bonding": 3, "is_polar": false, "nearest_neighbours_Å": {"Co–Si": 2.34, "Pt–Si": 2.52}, "neighbours": {"Co": "6 Si (4 at 2.34 and 2 at 2.37 Å), 3 Co (1 at 2.66 and 2 at 2.68 Å) and 4 Pt at 2.87 Å", "Pt": "4 Si at 2.52 Å, 2 Pt at 2.68 Å and 8 Co at 2.87 Å", "Si": "6 Co (4 at 2.34 and 2 at 2.37 Å), 2 Pt at 2.52 Å and 2 Si at 2.68 Å"}, "lowest_mixture_of_other_formulas": [{"formula": "CoSi", "space_group": "P2_13", "share_of_atoms": 0.5, "formation_energy_eV_per_atom": -0.479, "structure_is_from": "the Materials Project"}, {"formula": "Pt2Si", "space_group": "I4/mmm", "share_of_atoms": 0.3, "formation_energy_eV_per_atom": -0.769, "structure_is_from": "the Materials Project"}, {"formula": "Co3Si", "space_group": "Fm-3m", "share_of_atoms": 0.2, "formation_energy_eV_per_atom": -0.24, "structure_is_by_analogy": true}], "energy_above_that_mixture_meV_per_atom": 124}, "run_times": {"relaxation_and_ground_state": ["The learned potential PET-OMat, first guess at the structure, which DFT may not use (10 atoms): 14 s on 4 vCPUs (Intel Xeon).", "Our DFT code, r²SCAN single point, 9 runs (10 atoms): from 9 s (288 k-points, light settings) to 45 s (288 k-points, spin-polarised, light settings) on 4 vCPUs (Intel Xeon), summing to 3.5 min.", "Our DFT code, r²SCAN single point, 5 runs (20 atoms, spin-polarised): from 8 s (144 k-points, light settings) to 39 s (396 k-points) on 16 vCPUs, summing to 85 s.", "Our DFT code, r²SCAN relaxation (10 atoms, 350 k-points, spin-polarised, 7 steps): 20 s on 16 vCPUs (Intel Xeon).", "Our DFT code, r²SCAN single point, 2 runs (20 atoms, 144 k-points, spin-polarised, light settings): 81 to 91 s each on 4 vCPUs (Intel Xeon).", "Our DFT code, r²SCAN single point (20 atoms, 160 k-points, spin-polarised, light settings): 19 s on 16 vCPUs (Intel Xeon).", "Our DFT code, r²SCAN single point with band energies (20 atoms, 396 k-points, bands at 131 k-points, spin-polarised): 32 s on 16 vCPUs (AMD EPYC).", "Our DFT code, r²SCAN single point with density of states (20 atoms, 108 k-points, 864-point k-mesh for the density of states, spin-polarised): 18 s on 16 vCPUs (AMD EPYC).", "Our DFT code, r²SCAN+SOC single point with density of states (20 atoms, 108 k-points, 864-point k-mesh for the density of states): 2.1 min on 16 vCPUs (Intel Xeon).", "Together these used 1.8 vCPU-hours."]}}